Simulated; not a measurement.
{"formula": "C11H6As2Fe3O9", "space_group": "Cmc2_1", "property": "relaxed structure and formation energy", "method": {"name": "r²SCAN+rVV10", "program": "dft", "known_error": "On molecular and organic crystals with hydrogen in our tests, none with a Hubbard U, it put 14 formation energies 0.1 eV per atom below their measured enthalpies, and made volumes 5% too small, on average. Its competing phases and elements may have used any of our builds. Put on one zero, their energies agreed within 0.13 meV per atom in nine of ten, but about one magnetic run in fifty ended in another state."}, "notes": ["The hull is built from a list of measured and predicted phases of these elements, in the same method. Most of those were relaxed by a learned potential and then loosely by DFT, which in a few left the potential's cell as it was.", "In our tests the cohesive energies of 22 transition metals missed by 0.4 eV per atom on average, and a compound carries its elements' errors in proportion.", "The cohesive energy is relative to free atoms, and not to free molecules.", "An organic compound can lie far above the hull and still keep, since its bonds change only over high barriers.", "The groups are judged by their atoms' distances, and leave out bonds to metals.", "A label such as Fe1 counts that element's sites, in the structure's order.", "Our list of phases has no other structure of this formula, so none was compared.", "In a crystal of molecules, the gap in r²SCAN+rVV10 was typically 35 to 45% narrower than by G₀W₀ in our tests."], "values": {"formation_energy_eV_per_atom": -0.519, "energy_above_hull_meV_per_atom": 315, "cohesive_energy_eV_per_atom": 5.21, "band_gap_eV": 2.49, "gap_is_direct": false, "least_direct_gap_eV": 2.5, "density_g_per_cm3": 2.41, "volume_Å3_per_atom": 13.31, "magnetic_order": "none", "covalent_groups_of_non_metals_per_formula_unit": {"CH3As": 2, "CO": 9}, "dimensions_of_bonding": 0, "is_polar": true, "nearest_neighbours_Å": {"H–C": 1.09, "C–O": 1.15, "Fe–C": 1.75, "C–As": 1.95}, "neighbours": {"Fe1 and Fe3": "3 C at 1.75 to 1.77 Å, 2 As at 2.32 Å and 1 Fe at 2.73 Å [FeC₃As₂ square pyramid]", "Fe2": "3 C at 1.75 Å, 2 As at 2.34 Å and 2 Fe at 2.73 Å [distorted FeC₃As₂ square pyramid]", "H1, H2 and H3": "1 C at 1.09 Å", "C1, C2, C3, C4, C5 and C6": "1 O at 1.15 Å and 1 Fe at 1.75 to 1.77 Å (O–C–Fe 174 to 180°)", "C7": "3 H at 1.09 Å and 1 As at 1.95 Å", "As": "1 C at 1.95 Å, 3 Fe (2 at 2.32 and 1 at 2.34 Å) and 1 As at 2.81 Å", "O1, O2, O3, O4, O5 and O6": "1 C at 1.15 Å"}, "lowest_mixture_of_other_formulas": [{"formula": "C", "share_of_atoms": 0.355}, {"formula": "H2O", "space_group": "R-3", "share_of_atoms": 0.29, "formation_energy_eV_per_atom": -1.067, "structure_is_from": "the Materials Project"}, {"formula": "Fe2O3", "space_group": "R-3c", "share_of_atoms": 0.242, "formation_energy_eV_per_atom": -1.735, "structure_is_from": "the Materials Project"}, {"formula": "As2O3", "space_group": "P2_1/c", "share_of_atoms": 0.081, "formation_energy_eV_per_atom": -1.299, "structure_is_from": "the Materials Project"}, {"formula": "As", "share_of_atoms": 0.032}], "energy_above_that_mixture_meV_per_atom": 315}, "structure": {"cell": {"a": 10.589, "b": 12.189, "c": 12.783}, "sites": [["Fe", "4a", 0, 0.0601, 0], ["Fe", "4a", 0, 0.2714, 0.0718], ["Fe", "4a", 0, 0.3276, 0.8652], ["H", "8b", 0.1418, 0.315, 0.3829], ["H", "8b", 0.155, 0.345, 0.5194], ["H", "8b", 0.1609, 0.2061, 0.4751], ["C", "4a", 0, 0.0238, 0.3889], ["C", "4a", 0, 0.2696, 0.7403], ["C", "4a", 0, 0.4145, 0.0762], ["C", "8b", 0.1237, 0.0012, 0.0738], ["C", "8b", 0.1245, 0.4231, 0.8512], ["C", "8b", 0.128, 0.2479, 0.1555], ["C", "8b", 0.1849, 0.2907, 0.4565], ["As", "8b", 0.1325, 0.1997, 0.9425], ["O", "4a", 0, 0.0792, 0.3162], ["O", "4a", 0, 0.2302, 0.6588], ["O", "4a", 0, 0.4916, 0.5883], ["O", "8b", 0.2068, 0.0358, 0.6193], ["O", "8b", 0.2073, 0.483, 0.8418], ["O", "8b", 0.2117, 0.2304, 0.2106]], "relaxed_in": "r²SCAN+rVV10", "before_relaxation": {"source": "a measured one from the Crystallography Open Database", "space_group": "Cmc2_1", "cell": {"a": 10.698, "b": 12.372, "c": 13.066}, "sites": [["Fe", "4a", 0, 0.066, 0], ["Fe", "4a", 0, 0.2743, 0.07], ["Fe", "4a", 0, 0.3273, 0.8664], ["H", "8b", 0.1503, 0.3058, 0.3896], ["H", "8b", 0.1593, 0.339, 0.5078], ["H", "8b", 0.1644, 0.2144, 0.4754], ["C", "4a", 0, 0.0183, 0.3894], ["C", "4a", 0, 0.2679, 0.7423], ["C", "4a", 0, 0.4173, 0.0729], ["C", "8b", 0.1235, 0.006, 0.0731], ["C", "8b", 0.1244, 0.4228, 0.8499], ["C", "8b", 0.1274, 0.2522, 0.155], ["C", "8b", 0.1884, 0.2879, 0.4557], ["As", "8b", 0.1308, 0.2032, 0.9442], ["O", "4a", 0, 0.0716, 0.3188], ["O", "4a", 0, 0.2282, 0.6641], ["O", "4a", 0, 0.4902, 0.5832], ["O", "8b", 0.2031, 0.0315, 0.6188], ["O", "8b", 0.2045, 0.4829, 0.8378], ["O", "8b", 0.2082, 0.2362, 0.2098]]}}, "measured": ["Measured at 123 K: a = 10.698 Å, b = 12.372 Å and c = 13.066 Å (Pushkarevsky et al., Dalton transactions, 2011; COD 7015047). The relaxed volume is 4.6% smaller. In the measured cell, the relaxed fractional coordinates put every atom but H within 0.11 Å of its measured place, and every H within 0.18 Å. A measured place of H is often rough, above all where it was found with X-rays, which hardly see H and put it too near the atom that it is bonded to."], "notes_on_the_results": {"notes": ["DFT reaches this structure both by itself and after a learned potential has taken the relaxation's first steps. No distortion of lower symmetry was looked for, except any that an order of spins or orbitals brings, so the crystal may be unstable against one.", "The strongest bonds, judged by their lengths, form separate Fe₃H₆C₁₁As₂O₉ groups, and the shortest contact between those is H–O at 2.54 Å. Between atoms other than H it is O–O at 3.05 Å.", "The formation energy is relative to ferromagnetic bcc Fe, H₂ molecules, graphite, grey As and O₂ molecules.", "No moments survive from a start with parallel spins.", "The band gap is indirect, from Γ to the zone-boundary point k = (0.5, 0.5, 0). The least direct gap lies at a point near k = (0.22, 0, 0). Here k is in the reciprocal axes of the conventional cell."]}, "run_times": {"relaxation_and_ground_state": ["The learned potential PET-OMat, first guess at the structure, which DFT may not use (62 atoms): 17 s on 4 vCPUs (AMD EPYC).", "r²SCAN+rVV10 single point, 2 runs (62 atoms, spin-polarised): 25 s (8 k-points) and 37 s (16 k-points) on 16 vCPUs (Intel Xeon).", "r²SCAN+rVV10 relaxation, 4 runs (62 atoms): from 22 s (16 k-points, 2 steps) to 79 s (8 k-points, 12 steps) on 16 vCPUs (Intel Xeon), summing to 3.0 min.", "r²SCAN+rVV10 single point with band energies, 2 runs (62 atoms, 16 k-points): 50 s (bands at 41 k-points) and 75 s (bands at 39 k-points) on 16 vCPUs (Intel Xeon).", "Together these used 99 vCPU-minutes."]}}